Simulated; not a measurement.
{"title": "Diffusion of W through RuTi, by Ti vacancies", "series": ["Guests in RuTi, on the Ti site", "W in intermetallic compounds, on a host atom's site"], "method": "Plane-wave PAW DFT in our DFT code, in a neutral periodic cell of the ideal crystal, of fixed size, at 0 K, with no zero-point energy or spin–orbit coupling. The learned potential PET-OMat-S 1.0 proposed starting structures, and gives none of the values. r²SCAN relaxed them with quicker settings: a 2×2×2 k-mesh, a smearing of 0.2 eV, coarser grids, larger cores for a host's late metals, and plane waves that fade out around 390 eV. r²SCAN's energies are single points at those structures, on a 5×5×5 mesh (interpolated from a coarser one) with that cutoff at 450 eV and a search for lower electronic and magnetic states, and are extrapolated from a smearing of 0.1 eV to none. PBEsol, RPBE and optB86b-vdW gave single points on the coarse mesh, with spin only where r²SCAN has moments and with those structures stretched to each one's own lattice, and take r²SCAN's correction for the mesh.", "search": "The potential found 13 forms and tried 63 paths between them. r²SCAN then made 12 relaxations, screened the saddles that could matter by single points, and made 2 climbing-image elastic bands, from bent starts. No saddle's vibrations were calculated. The search allows one vacancy, within 5.6 Å of the guest, and at most one host atom on a wrong site, so it leaves out clusters of vacancies. This is diffusion through the perfect lattice, while in a real film grain boundaries are often much faster.", "definitions": "The migration barrier is the highest saddle of the lowest path found on which the guest can travel without end, over the defect's lowest form. The pair has to travel as a whole, so the vacancy must also get round the guest, or leave it and come back. A binding energy is positive where the two attract. The activation energies are the highest saddle over the lone guest on its site, with and without the cost of making the vacancy, and hold at low temperature while few guests are paired. But where a vacancy costs less than the binding energy, most guests on these sites are paired in equilibrium, so the one with equilibrium vacancies counts from the pair, and equals the migration barrier. Clusters aren't allowed for. A guest that prefers another sort of site has to pay that difference too. A removed host atom goes to a reservoir at either of two limits. Each is where the host meets that pure element (hexagonal close-packed Ru; hexagonal close-packed Ti) or, if that comes first, where the other element's vacancies cost nothing. Each method has its own limits, which are named as in r²SCAN. These are outer bounds, which ignore antisites, the host's other compounds and any that the guest would form. A relaxation volume is by how much the defect would swell a free crystal, and directions are on the conventional cell's three axes.", "known_errors": "Against measurements, the main method's activation energies with equilibrium vacancies, taken at a pure element's chemical potential or midway between the two and not at these records' narrower limits, were 51% off on average (2.25 eV, and at worst 101% too high, for Mo in MoSi₂) for 10 cases in TiC, ZrC, NbC, NiAl, MoSi₂, TiSi₂, CoSi₂ and TiN, and 9 were too high. That misses our mark for the values. The other functionals erred alike. The cell's size and the search's limits explain a part. The rest, which wasn't tested, is probably that real samples are off stoichiometry, and diffuse by clusters of defects or along boundaries. So diffusion in a real film may be many decades faster. The barrier wasn't checked apart from the other terms. In tests, a final mesh 1.6 times as dense moved 9 barriers by 0.01 eV on average (0.4% of their size, and 0.03 eV at most), and 21 vacancies' formation energies by 0.03 eV on average (1.4% of their size, and 0.13 eV at most). Cells of twice the size moved 14 barriers by 0.09 eV on average (3.0% of their size, and 0.39 eV at most), and 12 vacancies' formation energies by 0.07 eV on average (2.3% of their size, and 0.29 eV at most). VASP in our DFT code's place moved 7 barriers by 0.01 eV on average (0.3% of their size, and 0.02 eV at most), and 4 vacancies' formation energies by 0.01 eV on average (0.3% of their size, and 0.02 eV at most). The search can miss a lower path or form. Of 53 routes that a test searched again, twice as hard and with other potentials, 4 ended with a saddle or a resting form over 0.1 eV lower, and 2 with one that much higher, by up to 23% of the barrier. Binding energies are less sure in proportion. The denser mesh moved 7 of them by 0.03 eV on average (9% of their size, and 0.06 eV at most), and the larger cells moved 10 by 0.04 eV (10%, and 0.14 eV at most).", "host": {"name": "RuTi", "structure": "CsCl type", "space_group": "Pm-3m (221)", "r²SCAN lattice constants, Å": [3.066, 3.066, 3.066], "r²SCAN bulk modulus, GPa": 229, "supercell": "108 sites, at least 13.01 Å from their images", "formation energy, eV per atom": {"r²SCAN": -0.85, "PBEsol": -0.75, "RPBE": -0.74, "optB86b-vdW": -0.76}, "r²SCAN mean Bader charges, e": {"Ru": -1.45, "Ti": 1.45}, "r²SCAN chemical potentials, in eV from the pure elements'": {"Ru-rich": {"Ru": 0.0, "Ti": -1.7}, "Ti-rich": {"Ru": -1.7, "Ti": 0.0}}}, "values": {"migration barrier, eV": {"r²SCAN": 3.84, "PBEsol": 3.76, "RPBE": 3.49, "optB86b-vdW": 3.58}, "vacancy's formation energy, eV": {"against pure Ti": {"r²SCAN": 3.86, "PBEsol": 3.66, "RPBE": 3.38, "optB86b-vdW": 3.44}, "Ru-rich": {"r²SCAN": 2.16, "PBEsol": 2.15, "RPBE": 1.9, "optB86b-vdW": 1.91}, "Ti-rich": {"r²SCAN": 3.86, "PBEsol": 3.66, "RPBE": 3.38, "optB86b-vdW": 3.44}}, "activation energy with equilibrium vacancies, eV": {"Ru-rich": {"r²SCAN": 5.64, "PBEsol": 5.7, "RPBE": 5.15, "optB86b-vdW": 5.31}, "Ti-rich": {"r²SCAN": 7.34, "PBEsol": 7.21, "RPBE": 6.63, "optB86b-vdW": 6.84}}, "binding energy of the lowest pair, eV": {"r²SCAN": 0.37, "PBEsol": 0.21, "RPBE": 0.24, "optB86b-vdW": 0.18}, "activation energy at a fixed concentration of vacancies, eV": {"r²SCAN": 3.48, "PBEsol": 3.55, "RPBE": 3.25, "optB86b-vdW": 3.4}, "r²SCAN binding energy of a pair 5.31 Å apart, partly with the quicker settings, eV": 0.19, "the path's highest hop that moves the guest": {"in which": "the guest moves 2.88 Å", "its top over the lowest pair, eV": {"r²SCAN": 3.84, "PBEsol": 3.76, "RPBE": 3.49, "optB86b-vdW": 3.58}}, "directions": "That barrier is for travel in all three dimensions.", "agreement": "r²SCAN, PBEsol, RPBE and optB86b-vdW put the migration barrier from 3.49 to 3.84 eV, a spread of 9% of r²SCAN's value."}, "rates": {"about": "Each is log₁₀ of a rate in s⁻¹, as ν exp(−E/kT) with that functional's energy. ν is 3.5 THz, the frequency in a sine-shaped well of the limiting hop's r²SCAN height, length and mass. That leaves out the entropy and the number of equivalent hops, which can add two or more decades, and an error of 0.1 eV is 0.75 decades at 400 °C.", "one pair's passages over the highest saddle": {"100 °C": {"r²SCAN": -39.4, "PBEsol": -38.2, "RPBE": -34.6, "optB86b-vdW": -35.8}, "400 °C": {"r²SCAN": -16.2, "PBEsol": -15.6, "RPBE": -13.6, "optB86b-vdW": -14.2}, "800 °C": {"r²SCAN": -5.5, "PBEsol": -5.1, "RPBE": -3.9, "optB86b-vdW": -4.3}}}, "the lowest form, in r²SCAN": {"form": "The guest is on a site of Ti, 0.09 Å from its centre. Empty site: Ti (3.0 Å from the guest).", "guest's nearest atoms' distances, Å": {"Ru": [2.59, 2.59, 2.59, 2.59, 2.69, 2.69, 2.69, 2.7], "Ti": [3.07, 3.07, 3.07, 3.07, 3.16]}, "guest's Bader charge, e": 0.62, "guest's Bader volume, Å³": 15.0, "guest's moment, μB": 0.0, "relaxation volume, Å³": -5.6, "atoms around the guest (x y z from it, Å)": "Ru -1.53 -1.42 -1.53; Ru 1.53 -1.42 -1.53; Ru 1.53 -1.42 1.53; Ru -1.53 -1.42 1.53; Ru 1.52 1.62 -1.52; Ru -1.52 1.62 -1.52; Ru -1.52 1.62 1.52; Ru 1.52 1.62 1.52; Ti 0.00 0.08 -3.07; Ti 0.00 0.08 3.07; Ti 3.07 0.08 0.00; Ti -3.07 0.08 0.00; Ti 0.00 3.16 0.00"}, "the highest saddle, in r²SCAN": {"on a hop in which": "the guest moves 2.88 Å", "guest's nearest atoms' distances, Å": {"Ru": [2.39, 2.39, 2.39, 2.4]}, "guest's Bader charge, e": 0.67, "guest's Bader volume, Å³": 18.0, "guest's moment, μB": 0.0, "relaxation volume, Å³": 0.6, "atoms around the guest (x y z from it, Å)": "Ru 0.00 -1.68 -1.70; Ru 0.00 -1.68 1.70; Ru 0.00 1.70 -1.68; Ru 0.00 1.70 1.69; Ti 1.54 -3.00 0.00; Ti -1.54 -3.00 0.00; Ti -1.54 0.01 -3.02; Ti 1.55 0.01 -3.02; Ti -1.54 0.01 3.02; Ti 1.55 0.01 3.02; Ti -1.54 3.03 0.00; Ti 1.54 3.02 0.00"}, "path": {"about": "Energies here are r²SCAN's with the quicker settings, over form A, which is the lowest with the final ones. These hops can be repeated without end, and each round advances the guest by 1.77 Å along [1 -1 -1] on average.", "forms": {"A": {"energy, eV": 0.0, "form": "The guest is on a site of Ti, 0.09 Å from its centre. Empty site: Ti (3.0 Å from the guest)."}, "B": {"energy, eV": 0.18, "form": "The guest is on a site of Ti, 0.02 Å from its centre. Empty site: Ti (4.3 Å from the guest)."}}, "hops": [{"from": "A", "to": "B", "in which": "an atom of Ti moves 2.88 Å", "top, eV": 2.76}, {"from": "B", "to": "A", "in which": "an atom of Ti moves 2.88 Å", "top, eV": 2.76}, {"from": "A", "to": "A", "in which": "the guest moves 2.88 Å", "top, eV": 3.87}]}, "run_times": ["r²SCAN relaxation of the perfect supercell, in our DFT code (108 atoms): 68 s on 16 vCPUs (AMD EPYC).", "r²SCAN single points at the full cutoff, on the fine mesh with a search for lower electronic states, and on the coarse mesh, in our DFT code, 5 runs (107 to 108 atoms): 961 to 1,548 s each on 16 vCPUs (AMD EPYC).", "single points in PBEsol, RPBE, optB86b-vdW, in our DFT code, 4 runs (107 to 108 atoms): 192 to 352 s each on 8 vCPUs (AMD EPYC, Intel Xeon).", "relaxations of a reference crystal or molecule in each functional, in our DFT code, 8 runs (1 to 2 atoms): 5 to 13 s each on 8 vCPUs (AMD EPYC).", "a search for forms and paths with the learned potential PET-OMat-S 1.0, which only proposes structures (107 atoms): 433 s on 8 vCPUs (Intel Xeon).", "a stretch of the search for the lowest path, which is many r²SCAN relaxations and elastic bands, in our DFT code (107 atoms): 1,112 s on 16 vCPUs (AMD EPYC).", "a search for single sites' forms with the learned potential PET-OMat-S 1.0, which only proposes structures, 2 runs (107 to 108 atoms): 67 to 243 s each on 4 vCPUs (AMD EPYC).", "r²SCAN relaxations of one site, in our DFT code, 2 runs (107 to 108 atoms): 157 to 191 s each on 8 vCPUs (AMD EPYC)."]}